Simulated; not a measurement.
{"formula": "MnAu3", "space_group": "I4/mmm", "property": "altermagnetism and spin splitting", "method": {"name": "r²SCAN", "program": "dft", "known_error": "Its classing of a given order agreed with a second analysis for all 137 antiferromagnets in our tests, so it is as sure as the calculated order and structure."}, "notes": ["In the calculated order, spins are opposed in half of the Mn–Mn pairs at 4.09 Å and in half at 4.99 Å. The real crystal's pattern can be another.", "The values leave out spin–orbit coupling.", "The remaining notes are on the crystal's structure and ground state.", "r²SCAN can give a metal moments that are too large, or that the real one lacks, and can choose the wrong order."], "caution": "The crystal's structure or ground state is in some doubt; see the notes after the results.", "values": {"is_altermagnet": false, "largest_spin_moment_within_a_sphere_μB": 4.34}, "structure": {"cell": {"a": 4.091, "c": 8.123}, "sites": [["Mn", "2a", 0, 0, 0], ["Au", "2b", 0, 0, 0.5], ["Au", "4d", 0, 0.5, 0.25]], "relaxed_in": "r²SCAN", "starting_structure": "a calculated one from the Alexandria database"}, "ground_state": {"method": "r²SCAN", "program": "dft", "energy_above_hull_meV_per_atom": 16, "magnetic_order": "antiferromagnetic"}, "notes_on_the_results": {"notes": ["It isn't an altermagnet, since a translation takes one spin's atoms to the other's, which makes the two spins' bands the same at every k-point. None of the orders that were searched is one.", "The remaining notes are on the crystal's structure and ground state.", "Another structure of this formula, one from OQMD in space group Pmmn, lies 6 meV per atom below the crystal.", "In its magnetic order, a distortion strains the crystal by up to 0.5%, which is averaged out in the structure that is given."]}}